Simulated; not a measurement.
{"formula": "Y5ScN6", "space_group": "C2/m", "property": "point defect", "of": {"defect": "O on N's site", "site": ["N", "8j", 0.2443, 0.3375, 0.7455]}, "method": {"name": "HSE06 supercell at one k-point, with the atoms held where r²SCAN left them after a search in PBEsol, and corrected for its size", "program": "VASP 6.6.1, with our DFT code for the band gap and the permittivities, and pydefect 0.10.1 for the correction"}, "notes": ["Charges from +1 to −1 were calculated, in a supercell of 60 atoms whose images lie 9.7 Å apart. There, at one mean-value k-point, away from Γ, VASP relaxed nine defect structures with PBEsol, and then, with r²SCAN, the best at each charge that the defect held. A relaxation stops, often at its first step in the second functional, once it is predicted to gain under 4 meV more in the first or 8 meV in the second, and that gain is counted. One that runs out of steps may have up to 50 meV left. The size correction (after Kumagai and Oba) uses a static permittivity of 94 to 135 by axis. Of two sites it is on the one that is lowest at a charge of +1, by 0.03 eV in PBEsol. Its other charges were started only there, and on another site its levels may differ.", "Only the nearest neighbours are listed, so longer bonds may be left out.", "A shallow level's depth isn't the hybrid's own, since the model takes its mass and permittivity from the study in r²SCAN."], "caution": "Some of these results are doubtful; see the notes after them.", "structure": {"cell": {"a": 5.923, "b": 10.26, "c": 5.92, "beta": 109.47}, "sites": [["Y", "2a", 0, 0, 0], ["Y", "4g", 0, 0.335, 0], ["Y", "4h", 0, 0.1669, 0.5], ["Sc", "2d", 0, 0.5, 0.5], ["N", "4i", 0.2568, 0, 0.7452], ["N", "8j", 0.2443, 0.3375, 0.7455]], "relaxed_in": "r²SCAN", "starting_structure": "a calculated one from the Alexandria database"}, "values": {"host_band_gap_eV": 1.07, "stable_charges": [1, 0], "transition_levels": [{"charges": "+1/0", "above_valence_band_eV": 1.07, "below_conduction_band_eV": 0.0, "kind": "shallow donor"}]}, "ground_state": {"method": "r²SCAN", "program": "our DFT code", "energy_above_hull_meV_per_atom": 35, "magnetic_order": "none"}, "notes_on_the_results": {"notes": ["VASP then ran HSE06 on two of the defect's structures and on the perfect cell, with the atoms held. Those are the states that were stable in r²SCAN or might become so, and the hybrid hasn't tested any other charge. The valence-band top is the perfect cell's highest level, moved by r²SCAN's step from its k-point to the true top, and the gap of 1.1 eV is HSE06's by our DFT code.", "As the Fermi level rises through the gap, the defect's charge goes from +1 to 0. (+1/0) is shallow: no deeper state of its electron was found, and a hydrogen-like model with a calculated band mass of 0.23 free-electron masses binds it by under 0.01 eV. No negative state was found to be stable in the gap.", "Counting from the valence-band top, the study from r²SCAN's energies, in the same gap, has (+1/0) shallow, under 0.01 eV from the conduction-band bottom by a hydrogen-like model.", "At a charge of +1, it has 5 Y at 2.44 to 2.48 Å and 1 Sc at 2.52 Å, where N had 1 Sc at 2.36 Å and 5 Y at 2.41 to 2.49 Å.", "In HSE06 some of the charge is in a band at a charge of 0, so that state is left out.", "At a charge of −1 the extra electrons spread widely from each of the search's usual starting structures that settled in PBEsol, whose conduction band lies too low. So three distorted starting structures were relaxed again at a k-point where that band lies 0.83 eV higher. None gave a settled structure with those electrons localised in the gap. A DX centre isn't ruled out.", "These further numbers aren't settled. A state at a charge of 0 isn't counted, since some of the charge is in a band. If it is counted, then by HSE06's own states, at +1 and 0, (+1/0) lies 0.45 eV inside the conduction band. The energy of so spread an electron depends on the cell. At its one k-point, the perfect crystal's lowest empty level lies 0.65 eV above the conduction-band bottom, and the electron gains up to 0.15 eV by exchange with itself.", "The remaining notes are on the crystal's structure and ground state.", "At its size, the gap in r²SCAN is typically 20 to 40% too narrow, by our tests, and can be under half the real one."], "on_the_method": {"known_error": "Twenty donors' levels were 0.13 eV from measured ones on average, but the eight deeper than 0.1 eV were 0.3 off and the worst 1.2."}}, "run_times": {"this_property": ["Our DFT code, r²SCAN single point (12 atoms, 4×4×4 k-mesh): 7 s on 4 vCPUs (AMD EPYC).", "Our DFT code, HSE06 single point with band energies (12 atoms, 100 k-points, bands at 5 k-points): 63 s on 16 vCPUs (AMD EPYC).", "Our DFT code, r²SCAN single point with band energies (12 atoms, 5×5×5 k-mesh, bands at 4 k-points): 13 s on 4 vCPUs (AMD EPYC).", "Our DFT code, r²SCAN DFPT Γ-point phonons, permittivity and Born charges with their ground state (12 atoms, 135 k-points, 525-point k-mesh for the density and further k-points of its own for the field's response): 1.7 min on 16 vCPUs (AMD EPYC).", "pydefect, finite-size charge corrections, 9 runs: 2 to 3 s each on 4 vCPUs (Intel Xeon), summing to 19 s.", "Its runs, timed or not, include those on the perfect crystal, and the semilocal search for the defect's structures."]}}